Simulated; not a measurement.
{"formula": "Ti2O3", "space_group": "P-1", "property": "a calculation that gave no result", "of": {"calculation": "a search for hops in a learned potential", "settings": {"ion": "Ti", "by": "vacancy"}}, "method": {"name": "a search for hops in a learned potential, for the crystal as relaxed in r²SCAN+U (U = 1.4 eV on Ti)", "program": "UPET 0.3.1, and the DFT code"}, "notes": ["The remaining notes are on the crystal's structure and ground state.", "A real form can lie above another if it is made at high pressure or temperature. DFT can also misrank two forms, as r²SCAN puts rutile above anatase, and hcp Co above bcc.", "r²SCAN+U can choose the wrong magnetic order, or give one to a crystal that really has none.", "A U can give moments to a compound with one d electron that really has none, as it does the metal SrVO₃, and VO₂, whose ions really pair.", "With a U, an order of the d orbitals can distort a crystal far more than it really does."], "caution": "The crystal's structure or ground state is in some doubt; see the notes after the results.", "structure": {"cell": {"a": 5.151, "b": 5.219, "c": 5.5, "alpha": 118.08, "beta": 90.31, "gamma": 119.2}, "sites": [["Ti", "2i", 0.1432, 0.2901, 0.4471], ["Ti", "2i", 0.3527, 0.7088, 0.0561], ["O", "2i", 0.0566, 0.7963, 0.2407], ["O", "2i", 0.2418, 0.8114, 0.7491], ["O", "2i", 0.4601, 0.5027, 0.2542]], "relaxed_in": "r²SCAN+U (U = 1.4 eV on Ti)", "starting_structure": "a measured one from the Crystallography Open Database"}, "ground_state": {"method": "r²SCAN+U", "program": "dft", "energy_above_hull_meV_per_atom": 11, "magnetic_order": "antiferromagnetic", "kind_of_order_is_decided_in_this_method": false}, "notes_on_the_results": {"notes": ["No barrier is given for Ti by vacancies, since the search in the learned potential failed to reach the saddle of a hop that may decide the barrier. So DFT had no sound path to calculate. The search ran in the learned potential PET-OMat, in a supercell of 80 atoms that repeats every 10.3 Å, with the crystal's lattice held. The vacancy and its saddles were then relaxed again in a cell of 320 atoms (15.1 Å), whose energies are given. The potential has no notion of charge. The vacancy is split, with one Ti between two empty sites, Ti2 and Ti2, that lie 4.10 Å apart (that Ti has 6 O at 2.07 Å and 6 Ti at 3.01 to 3.09 Å). It is as low when split, with one Ti between two empty sites, Ti1 and Ti1, that lie 4.13 Å apart (that Ti has 6 O at 2.07 Å and 6 Ti at 3.01 to 3.09 Å); 0.01 eV higher at Ti1; and 0.02 eV higher at Ti2. Energies are counted from the vacancy's lowest form. The vacancy's lowest hops are one from Ti1 to Ti2, of 2.82 Å, with its saddle at 1.40 eV; one from Ti2 to Ti2, of 3.05 Å, at 1.50 eV; one from Ti1 to Ti1, of 3.00 Å, at 1.52 eV; one from Ti1 to Ti1, of 3.05 Å, at 1.57 eV; one from Ti1 to Ti2, of 3.47 Å, at 1.57 eV. Of 40 candidate hops, 33 were followed to a saddle, and 18 of those proved to be several hops in a row. As the potential relaxes them, without DFT, the hops that it followed to a saddle cross the crystal along [011] at 1.52 eV, which is at best an upper limit. That figure doesn't count as a value. Halfway along, and roughly relaxed by the potential in the smaller cell, one hop whose saddle wasn't reached lies at 1.55 eV. The search broke down there, so that is no result. Its band had its highest image at 3.01 eV when given up, which is no result either. Every barrier, place, length and energy here, but the perfect crystal's, comes from structures that the learned potential relaxed and DFT didn't. Fixed settings of the search for hops, unless a run says otherwise: BFGS relaxes the defect's forms to 0.015 eV/Å or for 150 steps, whichever comes first. Each hop is first relaxed halfway along, in up to 5 of the roomiest ways past the atoms in between. Only hops that may bear on a barrier, and a few more, get a band, by one of those ways. Another way gets one only if its middle lies below that band's top, so a lower way can be missed. A band starts with 5 to 9 images between its ends, and has springs of 1 eV/Å² and the improved tangent. FIRE moves it to 0.3 eV/Å or for 25 steps, and then, with its top image climbing and looser limits for the others, to 0.04 eV/Å or for 80 steps. A band that passes a resting place is split there. A top image that hasn't settled is then moved on its own, by BFGS. A hop is given up if its ends relax to other places, if over 0.12 eV/Å is left on its top image, or if an atom jumps over 2.2 Å between images. In a larger cell BFGS relaxes each form and saddle to 0.01 eV/Å or for 110 steps, with a saddle kept from moving along its band. Any band still running 120 minutes into the search is stopped, and so is any relaxation at 180 minutes. Within one search, any second potential only recalculates the energies, with no atom moved, and its figures aren't given here.", "The remaining notes are on the crystal's structure and ground state.", "The crystal's structure is within 0.1 Å of space group C2/c.", "The crystal's relaxation began in space group R-3c with 10 atoms in the primitive cell, and didn't keep that symmetry.", "The crystal lies 11 meV per atom above another structure of this formula, one from OQMD in space group Immm.", "The magnetic order is undecided, since a last start reached a state below the one that is given, and no other orders were tried there.", "Relaxed from the opposed order's symmetrised structure and larger moments, the crystal reaches a state with parallel spins that lies 0.8 meV per Ti below the state that is given, with a gap of about 0.7 eV. So it would distort, and the values are the undistorted crystal's."]}, "run_times": {"this_calculation": ["The learned potential PET-OMat, relaxations and nudged elastic bands for a vacancy's hops, then single points of the smaller cell in MACE-MPA-0 (79 atoms, at least 33 paths, minima and saddles relaxed again with 319 atoms): 45 min on 16 vCPUs (AMD EPYC)."]}}